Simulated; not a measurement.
{"material": "amorphous SiO₂/largely crystalline HfO₂ with an oxide layer of 50% Ba and 50% Ca", "family": "dipole layers between amorphous silica and largely crystalline hafnia", "design": {"dopant": "Ca", "codopant": "Ba", "share": 50}, "added_cations_1e14_per_cm2": {"Ba": 3.63, "Ca": 3.63}, "method": "Learned potentials made this structure. NEP89 quenched the two films, and PET-MAD relaxed them, and then, with every mass set to 25 u, melted the middle of the stack at 5000 K, held it at 3200 K for 4.5 ps, cooled it to 1400 K in 9 ps and then to 100 K, and relaxed it. r²SCAN at 500 eV (PAW, Γ point, dipole correction) then relaxed it for up to 12 steps, towards 0.12 eV/Å. Atoms tagged 0 stayed where the potentials put them, and those tagged 2 moved as one body. The undoped stacks' and crystalline oxides' values were calculated beforehand in the DFT code, with the same PAW files. A threshold shift is the vacuum step of a blank, which is the same stack with a layer of HfO₂, less this stack's.", "check_against_measurements": "This method missed its check: for six elements, differences between mean shifts were 0.32 V off, where 0.25 was allowed and predicting no change gives 0.44. That supports a large change's direction, and not its size. The other quantities are unchecked. No measured shift was compared for Ba. No measured shift was compared for Ca.", "limits": "There is no silicon channel, gate metal or fixed charge, and the layer was put at the interface by hand. The potentials have no explicit long-range electrostatics. PET-MAD's energies favour large dipoles more than r²SCAN's do, so it probably exaggerates differences between layers. The slab's free faces can set its gap. The melt's height is fixed by an assumed volume for each oxide, which the added thickness mostly repeats.", "note": "This is one small glass. Its step scatters from glass to glass by 0.6 to 1.2 V, depending on the layer, so only the mean of many is a prediction. A state's shares are as the DFT code divides it among the atoms, and another division would give other shares.", "zero_of_the_shifts": "The blank only adds HfO₂ to HfO₂, which should shift nothing, yet its vacuum step lies 0.26 ± 0.05 V from that of the stack with no layer, for an unknown cause. So the zero of these shifts is unsure by about that much, and those from the blank were mostly more negative than the measured ones.", "threshold_shift_of_all_cells_V": {"mean": -1.093, "standard_error": 0.077, "cells": 128, "mean_from_the_stack_with_no_layer": -0.828}, "r2SCAN": {"vacuum_step_hafnia_less_silica_eV": 0.311, "slab_gap_eV": 3.984, "highest_filled_state_shares": {"O": 0.96, "Si": 0.0, "Hf": 0.04, "Ca": 0.0, "Ba": 0.0}, "lowest_empty_state_shares": {"O": 0.7, "Si": 0.25, "Hf": 0.0, "Ca": 0.01, "Ba": 0.04}, "threshold_shift_V": -1.327, "largest_force_left_eV_per_angstrom": 0.062, "dopants": {"Ba": {"effective_coordination_number": 5.83, "oxygen_bond_angstrom": 2.736, "share_of_its_oxygens_on_Si": 0.58, "share_of_its_oxygens_on_Hf": 0.54}, "Ca": {"effective_coordination_number": 4.62, "oxygen_bond_angstrom": 2.325, "share_of_its_oxygens_on_Si": 0.73, "share_of_its_oxygens_on_Hf": 0.4}}, "Si_O_Si_bridges": 39, "oxygens_on_one_Si": 18, "O_O_bonds": 0}, "structure_from_the_learned_potentials": {"cell_angstrom": [10.5, 10.5, 29.0], "elements": "O Si O O O Si Si Si Si O O Si O O O O Si O O O O O O Si O Si O O O O O Si O O O O Si O O Si O O Si O Si Si O O O Si Si Si Si O Si Si O Si O O O Si Si O O O O O O O O O O Hf O O O Hf Hf Hf O O O Hf O O O O Hf Hf Hf Hf O Hf Hf O O O O O Hf Hf O O O Hf Hf Hf O O O O O O O Hf O O O O O O O Hf O O Hf Hf Hf O O Hf O O O O Hf O O O O O O Hf O O O O Ca O Ca Ba O Ca Ba O Ba Ba O Ca", "tags": "1001110111111100000110001101011101111010101110000101000111010000011100012222111221212111111121221122212122212222111211122112121221112211221122121111111111111111", "positions_angstrom": [[3.575, 3.542, 18.128], [4.524, 10.298, 5.749], [1.972, 4.996, 6.295], [3.717, 0.269, 9.777], [2.697, 5.034, 10.79], [3.39, 1.674, 10.672], [3.104, 3.962, 6.865], [7.971, 6.407, 11.233], [2.163, 8.122, 11.52], [1.061, 8.184, 10.279], [8.553, 6.334, 12.698], [2.411, 5.285, 12.402], [3.881, 0.45, 17.651], [8.875, 0.242, 9.695], [4.598, 0.019, 7.387], [3.506, 0.895, 5.086], [0.924, 6.164, 6.76], [7.426, 4.479, 6.142], [9.435, 8.549, 8.459], [8.151, 10.09, 13.867], [1.868, 9.377, 12.454], [1.912, 10.171, 6.691], [0.801, 6.593, 8.33], [9.848, 1.529, 6.093], [1.37, 4.16, 12.797], [0.529, 2.551, 16.365], [3.828, 8.836, 5.525], [7.56, 2.475, 9.751], [4.62, 3.964, 6.198], [5.809, 7.139, 14.153], [4.906, 5.902, 9.93], [10.39, 7.556, 9.338], [3.237, 8.404, 8.044], [7.244, 0.676, 11.603], [6.653, 7.384, 11.071], [4.335, 3.045, 10.221], [2.842, 0.603, 16.399], [7.57, 10.186, 7.342], [6.74, 2.034, 13.816], [2.565, 8.672, 6.569], [3.387, 1.393, 15.109], [9.697, 3.078, 6.5], [6.988, 0.566, 13.2], [3.77, 7.91, 11.197], [5.157, 7.456, 10.393], [2.15, 1.126, 5.969], [9.974, 0.565, 7.406], [9.91, 5.659, 6.376], [6.497, 2.114, 6.729], [3.935, 4.588, 9.823], [7.138, 0.727, 6.159], [8.362, 1.405, 10.721], [8.919, 4.444, 6.848], [8.658, 4.427, 8.467], [4.135, 9.626, 8.672], [7.349, 4.008, 9.377], [5.311, 8.669, 9.316], [4.642, 6.066, 14.486], [6.092, 4.233, 8.344], [1.731, 6.783, 12.398], [2.488, 2.455, 6.865], [8.942, 10.105, 8.225], [6.124, 3.7, 6.801], [1.508, 7.546, 6.086], [8.492, 1.073, 5.314], [7.459, 4.924, 10.689], [9.52, 2.147, 11.549], [9.301, 6.736, 10.237], [3.309, 4.565, 8.33], [6.03, 0.002, 5.213], [0.724, 1.404, 5.236], [1.844, 2.037, 10.472], [3.52, 2.718, 22.096], [5.27, 3.835, 22.377], [0.023, 5.245, 21.896], [5.264, 5.206, 23.846], [0.643, 7.109, 15.884], [5.978, 10.095, 18.136], [6.979, 7.405, 19.921], [7.023, 1.252, 23.487], [7.021, 10.495, 21.905], [8.65, 3.245, 20.191], [1.769, 10.456, 23.859], [6.84, 2.308, 19.842], [7.018, 7.969, 22.088], [3.399, 8.57, 18.289], [1.934, 8.953, 20.34], [5.759, 10.002, 13.423], [2.418, 7.728, 16.605], [3.555, 2.631, 19.82], [10.308, 7.03, 19.953], [6.792, 8.782, 14.799], [3.508, 5.246, 21.896], [8.808, 4.165, 18.314], [8.774, 3.834, 22.38], [8.767, 5.208, 23.847], [2.152, 1.18, 19.713], [5.31, 6.306, 19.55], [8.776, 10.456, 23.857], [5.271, 10.456, 23.86], [5.268, 9.086, 22.387], [3.537, 7.203, 19.79], [3.517, 10.494, 21.903], [8.524, 5.231, 16.587], [0.023, 2.719, 22.098], [3.514, 6.497, 23.481], [1.771, 3.836, 22.384], [1.881, 4.729, 18.404], [0.022, 10.496, 21.899], [0.016, 7.97, 22.091], [5.274, 2.399, 23.907], [1.763, 7.649, 23.911], [5.044, 1.05, 19.727], [6.918, 3.468, 18.216], [6.002, 9.852, 16.198], [3.522, 1.249, 23.487], [5.189, 4.798, 15.31], [1.744, 6.383, 19.973], [8.47, 8.01, 15.612], [1.773, 2.398, 23.914], [5.268, 7.646, 23.909], [6.932, 8.362, 18.241], [8.416, 6.141, 19.347], [7.015, 6.499, 23.476], [3.146, 6.178, 17.838], [7.013, 5.245, 21.892], [3.363, 10.188, 19.659], [8.768, 9.087, 22.383], [0.022, 1.248, 23.487], [1.349, 3.912, 16.64], [2.481, 9.587, 15.816], [9.474, 6.973, 16.935], [7.024, 2.72, 22.093], [8.764, 7.649, 23.908], [7.464, 0.722, 18.713], [1.924, 3.78, 20.21], [1.766, 9.087, 22.384], [3.516, 7.97, 22.097], [10.443, 8.135, 18.319], [3.626, 1.5, 12.273], [1.767, 5.207, 23.858], [8.772, 2.399, 23.914], [5.109, 8.896, 20.224], [0.016, 6.501, 23.481], [5.304, 3.569, 20.344], [1.406, 1.232, 16.902], [3.865, 5.307, 13.177], [8.798, 8.508, 20.381], [4.623, 2.877, 14.026], [3.5, 6.99, 15.187], [1.084, 1.925, 12.808], [10.144, 8.268, 13.624], [9.797, 2.615, 17.484], [3.607, 10.116, 13.656], [10.175, 0.36, 19.2], [10.477, 5.472, 18.413], [0.356, 3.89, 10.094], [8.526, 3.977, 14.212], [0.036, 2.357, 14.849], [5.26, 4.908, 17.63]]}, "structure_after_r2SCAN": {"cell_angstrom": [10.5, 10.5, 29.0], "elements": "O Si O O O Si Si Si Si O O Si O O O O Si O O O O O O Si O Si O O O O O Si O O O O Si O O Si O O Si O Si Si O O O Si Si Si Si O Si Si O Si O O O Si Si O O O O O O O O O O Hf O O O Hf Hf Hf O O O Hf O O O O Hf Hf Hf Hf O Hf Hf O O O O O Hf Hf O O O Hf Hf Hf O O O O O O O Hf O O O O O O O Hf O O Hf Hf Hf O O Hf O O O O Hf O O O O O O Hf O O O O Ca O Ca Ba O Ca Ba O Ba Ba O Ca", "tags": "1001110111111100000110001101011101111010101110000101000111010000011100012222111221212111111121221122212122212222111211122112121221112211221122121111111111111111", "positions_angstrom": [[2.898, 2.909, 17.946], [4.524, 10.298, 5.749], [1.972, 4.996, 6.295], [3.691, 0.257, 9.746], [2.495, 4.953, 10.731], [3.316, 1.594, 10.69], [3.104, 3.962, 6.865], [7.929, 6.396, 11.228], [2.05, 7.995, 11.54], [0.992, 8.102, 10.291], [8.474, 6.41, 12.704], [2.175, 5.101, 12.353], [3.316, -0.156, 17.359], [8.864, 0.232, 9.691], [4.598, 0.019, 7.387], [3.506, 0.895, 5.086], [0.924, 6.164, 6.76], [7.426, 4.479, 6.142], [9.435, 8.549, 8.459], [7.927, 9.742, 13.771], [1.736, 9.263, 12.448], [1.912, 10.171, 6.691], [0.801, 6.593, 8.33], [9.848, 1.529, 6.093], [1.083, 4.003, 12.679], [-0.081, 1.966, 16.174], [3.828, 8.836, 5.525], [7.524, 2.452, 9.737], [4.62, 3.964, 6.198], [5.648, 6.579, 13.897], [4.799, 5.838, 10.019], [10.338, 7.507, 9.331], [3.237, 8.404, 8.044], [7.121, 0.563, 11.528], [6.594, 7.329, 11.033], [4.21, 3.003, 10.257], [2.227, 0.047, 16.168], [7.57, 10.186, 7.342], [6.4, 1.57, 13.825], [2.565, 8.672, 6.569], [2.789, 0.931, 14.929], [9.697, 3.078, 6.5], [6.772, 0.192, 13.076], [3.672, 7.842, 11.237], [5.071, 7.41, 10.433], [2.15, 1.126, 5.969], [9.974, 0.565, 7.406], [9.91, 5.659, 6.376], [6.497, 2.114, 6.729], [3.814, 4.544, 9.865], [7.138, 0.727, 6.159], [8.256, 1.336, 10.719], [8.919, 4.444, 6.848], [8.658, 4.427, 8.467], [4.135, 9.626, 8.672], [7.342, 3.996, 9.377], [5.248, 8.633, 9.361], [4.441, 5.626, 14.377], [6.092, 4.233, 8.344], [1.629, 6.654, 12.421], [2.488, 2.455, 6.865], [8.942, 10.105, 8.225], [6.124, 3.7, 6.801], [1.508, 7.546, 6.086], [8.492, 1.073, 5.314], [7.456, 4.874, 10.719], [9.373, 2.063, 11.602], [9.222, 6.685, 10.182], [3.309, 4.565, 8.33], [6.03, 0.002, 5.213], [0.724, 1.404, 5.236], [1.758, 1.893, 10.493], [2.831, 1.989, 21.894], [4.581, 3.105, 22.175], [-0.666, 4.516, 21.693], [4.574, 4.476, 23.644], [0.312, 6.496, 15.692], [5.314, 9.452, 17.747], [6.278, 6.771, 19.708], [6.334, 0.522, 23.284], [6.331, 9.766, 21.703], [7.982, 2.524, 19.943], [1.08, 9.726, 23.656], [6.168, 1.619, 19.609], [6.328, 7.24, 21.886], [2.897, 7.964, 18.087], [1.336, 8.247, 20.124], [5.623, 9.523, 13.053], [2.07, 7.141, 16.399], [2.869, 1.964, 19.621], [9.577, 6.3, 19.782], [6.585, 8.263, 14.494], [2.819, 4.516, 21.693], [8.12, 3.519, 18.079], [8.084, 3.104, 22.178], [8.077, 4.479, 23.645], [1.516, 0.474, 19.433], [4.618, 5.635, 19.427], [8.086, 9.727, 23.655], [4.581, 9.727, 23.658], [4.578, 8.357, 22.185], [2.856, 6.551, 19.654], [2.828, 9.765, 21.701], [8.022, 4.628, 16.327], [-0.667, 1.989, 21.896], [2.824, 5.767, 23.279], [1.081, 3.107, 22.182], [1.227, 4.112, 18.25], [-0.668, 9.767, 21.697], [-0.673, 7.241, 21.888], [4.585, 1.669, 23.704], [1.073, 6.92, 23.708], [4.383, 0.368, 19.529], [6.251, 2.794, 17.976], [5.478, 9.213, 15.788], [2.832, 0.52, 23.284], [4.871, 4.358, 15.256], [1.061, 5.702, 19.786], [8.152, 7.597, 15.53], [1.084, 1.669, 23.712], [4.579, 6.917, 23.706], [6.127, 7.692, 18.0], [7.679, 5.416, 19.195], [6.326, 5.77, 23.274], [2.508, 5.559, 17.667], [6.324, 4.515, 21.689], [2.767, 9.517, 19.478], [8.079, 8.357, 22.181], [-0.667, 0.518, 23.285], [0.704, 3.342, 16.46], [1.901, 9.031, 15.57], [9.099, 6.301, 16.662], [6.335, 1.99, 21.891], [8.074, 6.919, 23.705], [6.773, 0.046, 18.431], [1.222, 3.07, 20.0], [1.077, 8.357, 22.182], [2.826, 7.24, 21.894], [9.769, 7.438, 18.165], [3.558, 1.32, 12.265], [1.078, 4.477, 23.655], [8.082, 1.67, 23.711], [4.43, 8.169, 20.098], [-0.673, 5.771, 23.278], [4.633, 2.871, 20.124], [0.784, 0.63, 16.678], [3.619, 4.924, 13.095], [8.102, 7.813, 20.166], [4.347, 2.434, 14.13], [3.369, 6.612, 15.085], [0.993, 1.672, 12.814], [10.1, 8.305, 13.806], [9.147, 1.981, 17.227], [3.539, 9.757, 13.607], [9.504, -0.324, 19.0], [9.798, 4.803, 18.248], [0.243, 3.716, 10.087], [8.235, 3.565, 13.928], [-0.437, 1.822, 14.612], [4.613, 4.284, 17.566]]}, "run_times": ["melt and quench of 2 cells with the learned potential PET-MAD, 64 runs (160 atoms): 1,966 to 6,242 s each on 4 vCPUs (AMD EPYC, Intel Xeon).", "r²SCAN relaxation, 128 runs (160 atoms): 118 to 1,112 s each on 16 vCPUs (AMD EPYC, Intel Xeon).", "HSE06 single point, 4 runs (160 atoms): 519 to 1,405 s each on 16 vCPUs (AMD EPYC, Intel Xeon)."]}